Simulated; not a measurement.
{"formula": "K2NaBP2", "space_group": "C2/m", "property": "infrared spectrum", "method": {"name": "r²SCAN+rVV10, from the harmonic vibrations at Γ and the Born charges, with the response to a field in r²SCAN", "program": "dft", "known_error": "In our tests of r²SCAN on 200 measured infrared and Raman lines of 41 crystals, half of the frequencies were within 1.6% and nine in ten within 7%, soft ones worst, but no intensity was compared with a measurement."}, "notes": ["By symmetry, the optical modes are 10Ag + 5Bg, seen in Raman spectra alone; and 6Au + 12Bu, seen in infrared spectra alone.", "Only a few kinds of bond are examined in naming a mode's motion, so it may also stretch others.", "The lines are at their harmonic, transverse frequencies. Stability away from Γ wasn't calculated. Intensities are areas, averaged over directions and for a mole of the formula as it's written. A relative one has the largest as 100, and is null where symmetry forbids the line. Brackets give the direction of the field that is absorbed. Only the main shares of the kinetic energy are given.", "The remaining notes are on the crystal's structure and ground state.", "The gap in r²SCAN+rVV10 is typically 20 to 30% too narrow, by our tests."], "caution": "Some of these results are doubtful; see the notes after them.", "values": {"infrared_active_lines": 18, "strongest_line_cm-1": 1148, "its_intensity_km_per_mol": 936, "total_intensity_km_per_mol": 2529, "highest_polar_longitudinal_frequency_cm-1": 1177, "lines": [{"frequency_cm-1": 63, "symmetry": "Ag", "relative_intensity": null, "raman_active": true, "kinetic_energy": "K 87%"}, {"frequency_cm-1": 66, "symmetry": "Bg", "relative_intensity": null, "raman_active": true, "kinetic_energy": "P 52%, K 31%, Na 18%"}, {"frequency_cm-1": 72, "symmetry": "Bu (⊥ b)", "relative_intensity": 0, "raman_active": false, "kinetic_energy": "K 69%, P 17%"}, {"frequency_cm-1": 73, "symmetry": "Au (∥ b)", "relative_intensity": 0, "raman_active": false, "kinetic_energy": "K 40%, P 39%, Na 15%"}, {"frequency_cm-1": 82, "symmetry": "Bu (⊥ b)", "relative_intensity": 7, "raman_active": false, "kinetic_energy": "K 59%, P 33%"}, {"frequency_cm-1": 90, "symmetry": "Bg", "relative_intensity": null, "raman_active": true, "kinetic_energy": "P 60%, K 30%", "motion": "turns BP₂ groups"}, {"frequency_cm-1": 95, "symmetry": "Ag", "relative_intensity": null, "raman_active": true, "kinetic_energy": "K 54%, P 35%"}, {"frequency_cm-1": 102, "symmetry": "Bu (⊥ b)", "relative_intensity": 0, "raman_active": false, "kinetic_energy": "K 51%, P 33%"}, {"frequency_cm-1": 105, "symmetry": "Ag", "relative_intensity": null, "raman_active": true, "kinetic_energy": "K 64%, Na 19%, P 17%"}, {"frequency_cm-1": 118, "symmetry": "Bg", "relative_intensity": null, "raman_active": true, "kinetic_energy": "K 79%, P 17%"}, {"frequency_cm-1": 118, "symmetry": "Bu (⊥ b)", "relative_intensity": 11, "raman_active": false, "kinetic_energy": "K 46%, P 44%"}, {"frequency_cm-1": 118, "symmetry": "Au (∥ b)", "relative_intensity": 0, "raman_active": false, "kinetic_energy": "K 74%, P 16%"}, {"frequency_cm-1": 119, "symmetry": "Ag", "relative_intensity": null, "raman_active": true, "kinetic_energy": "K 75%, P 23%"}, {"frequency_cm-1": 128, "symmetry": "Ag", "relative_intensity": null, "raman_active": true, "kinetic_energy": "K 62%, P 34%"}, {"frequency_cm-1": 134, "symmetry": "Bu (⊥ b)", "relative_intensity": 2, "raman_active": false, "kinetic_energy": "K 59%, Na 21%, P 17%"}, {"frequency_cm-1": 139, "symmetry": "Bg", "relative_intensity": null, "raman_active": true, "kinetic_energy": "K 60%, P 40%"}, {"frequency_cm-1": 140, "symmetry": "Ag", "relative_intensity": null, "raman_active": true, "kinetic_energy": "Na 46%, K 38%, P 16%"}, {"frequency_cm-1": 151, "symmetry": "Au (∥ b)", "relative_intensity": 13, "raman_active": false, "kinetic_energy": "P 59%, K 39%", "motion": "shifts BP₂ groups"}, {"frequency_cm-1": 151, "symmetry": "Bu (⊥ b)", "relative_intensity": 0, "raman_active": false, "kinetic_energy": "P 59%, Na 20%", "motion": "shifts BP₂ groups"}, {"frequency_cm-1": 177, "symmetry": "Ag", "relative_intensity": null, "raman_active": true, "kinetic_energy": "P 44%, Na 41%"}, {"frequency_cm-1": 178, "symmetry": "Bu (⊥ b)", "relative_intensity": 15, "raman_active": false, "kinetic_energy": "Na 47%, P 46%"}, {"frequency_cm-1": 199, "symmetry": "Bu (⊥ b)", "relative_intensity": 17, "raman_active": false, "kinetic_energy": "Na 60%, P 27%"}, {"frequency_cm-1": 206, "symmetry": "Au (∥ b)", "relative_intensity": 12, "raman_active": false, "kinetic_energy": "Na 60%, P 34%"}, {"frequency_cm-1": 208, "symmetry": "Ag", "relative_intensity": null, "raman_active": true, "kinetic_energy": "Na 66%, P 29%"}, {"frequency_cm-1": 210, "symmetry": "Bg", "relative_intensity": null, "raman_active": true, "kinetic_energy": "Na 68%, P 32%"}, {"frequency_cm-1": 353, "symmetry": "Bu (⊥ b)", "relative_intensity": 1, "raman_active": false, "kinetic_energy": "B 89%", "motion": "bends BP₂ groups"}, {"frequency_cm-1": 377, "symmetry": "Bu (⊥ b)", "relative_intensity": 0, "raman_active": false, "kinetic_energy": "B 87%", "motion": "bends BP₂ groups"}, {"frequency_cm-1": 382, "symmetry": "Au (∥ b)", "relative_intensity": 1, "raman_active": false, "kinetic_energy": "B 88%", "motion": "bends BP₂ groups"}, {"frequency_cm-1": 406, "symmetry": "Au (∥ b)", "relative_intensity": 1, "raman_active": false, "kinetic_energy": "B 92%", "motion": "bends BP₂ groups"}, {"frequency_cm-1": 499, "symmetry": "Ag", "relative_intensity": null, "raman_active": true, "kinetic_energy": "P 100%", "motion": "stretches B–P symmetrically"}, {"frequency_cm-1": 502, "symmetry": "Ag", "relative_intensity": null, "raman_active": true, "kinetic_energy": "P 100%", "motion": "stretches B–P symmetrically"}, {"frequency_cm-1": 1131, "symmetry": "Bu (⊥ b)", "relative_intensity": 87, "raman_active": false, "kinetic_energy": "B 85%", "motion": "stretches B–P antisymmetrically"}, {"frequency_cm-1": 1148, "symmetry": "Bu (⊥ b)", "relative_intensity": 100, "raman_active": false, "kinetic_energy": "B 85%, P 15%", "motion": "stretches B–P antisymmetrically"}]}, "structure": {"cell": {"a": 12.406, "b": 4.959, "c": 12.019, "beta": 120.44}, "sites": [["K", "4i", 0.3234, 0, 0.4086], ["K", "4i", 0.4844, 0, 0.8227], ["Na", "4i", 0.2022, 0, 0.8669], ["B", "2a", 0, 0, 0], ["B", "2c", 0, 0, 0.5], ["P", "4i", 0.0323, 0, 0.3722], ["P", "4i", 0.1654, 0, 0.0896]], "relaxed_in": "r²SCAN+rVV10", "starting_structure": "a measured one from the Crystallography Open Database"}, "ground_state": {"method": "r²SCAN+rVV10", "program": "dft", "energy_above_hull_meV_per_atom": 0, "magnetic_order": "none"}, "notes_on_the_results": {"notes": ["The second strongest line, at 1131 cm⁻¹, is 87% as strong as the strongest, so a small error could make them change places.", "The Born charges, as means over directions and each element's atoms, are 1.08 for K, 1.04 for Na, 0.65 for B and −1.92 for P. A line's dipole needn't follow from the mean Born charges, since their principal values run from 0.74 to 1.35 for K, from −0.92 to 3.92 for B and from −3.41 to −1.23 for P."]}, "run_times": {"this_property": ["r²SCAN+rVV10 finite-difference Γ-point phonons with their ground state (12 atoms, 72 k-points): 2.4 min on 16 vCPUs (Intel Xeon).", "r²SCAN DFPT permittivity and Born charges with their ground state (12 atoms, 72 k-points, further k-points of its own for the field's response): 28 s on 16 vCPUs (AMD EPYC).", "Together these used 46 vCPU-minutes."]}}